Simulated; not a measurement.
{"formula": "VO2F", "space_group": "Cc", "property": "spin–orbit splittings at the band edges", "method": {"name": "r²SCAN with spin–orbit coupling", "program": "dft", "known_error": "In our tests on 11 semiconductors with no atom heavier than tellurium, r²SCAN's split-off energies were typically 5% under the measured ones (in Carrier and Wei, arXiv:cond-mat/0403409), while its gaps are usually too narrow, and its spin splittings have had only one test against measurement (Sakano et al., arXiv:1205.3005)."}, "notes": ["The bands, and so the gap, were made self-consistent with spin–orbit coupling, with no atom moved.", "Coordinates of k are in the reciprocal axes of the conventional cell.", "The remaining notes are on the crystal's structure and ground state.", "The gap in r²SCAN is typically 20 to 30% too narrow, by our tests."], "values": {"r²SCAN_gap_without_the_coupling_eV": 1.82, "r²SCAN_gap_with_the_coupling_eV": 1.82, "valence_top_at": "near k = (0, 0.21, 0)", "conduction_bottom_at": "Γ", "valence_spin_splitting_meV": 4, "conduction_spin_splitting_meV": 0, "conduction_spin_splitting_coefficient_α_eV_Å": "under 0.05"}, "structure": {"cell": {"a": 8.98, "b": 4.993, "c": 5.162, "beta": 122.59}, "sites": [["V", "4a", 0, 0.2336, 0], ["O", "4a", -0.0011, 0.0371, 0.7016], ["O", "4a", 0.2006, 0.3321, 0.1955], ["F", "4a", 0.4137, 0.0355, 0.6915]], "relaxed_in": "r²SCAN", "starting_structure": "a calculated one from the Materials Project"}, "ground_state": {"method": "r²SCAN", "program": "dft", "energy_above_hull_meV_per_atom": 3, "magnetic_order": "none"}, "notes_on_the_results": {"notes": ["Without the coupling, neither edge is a threefold level that lies clear of the other bands, so no split-off energy is given.", "Spins at the valence edge: the band's two branches lie 3.8 meV apart. The edge is a valley away from the k-points at which time reversal makes them meet, so it has no linear coefficient.", "Spins at the conduction edge: the band's two branches lie within 1 meV of each other. Near Γ they have no splitting that is linear in k, or one with a coefficient under 0.05 eV Å."]}, "run_times": {"this_property": ["r²SCAN+SOC single point with band energies (8 atoms, 120 k-points, with a search for the band edges over many further k-points): 12 s on 16 vCPUs (AMD EPYC)."]}}